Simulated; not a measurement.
{"formula": "ScHfFeRu", "space_group": "P4mm", "property": "Bader charges", "method": {"name": "r²SCAN, with Bader's analysis of the density", "program": "our DFT code", "known_error": "In our tests on over 100 crystals, our DFT code's and VASP's mean charges of an element differed by 0.01 e in the median, and by about 0.3 e at most, in perchlorates, where our DFT code's match a calculation with all the electrons."}, "notes": ["A Bader charge is not an oxidation state: in a salt it's usually smaller, and in an alloy it also counts how the atoms share the space.", "Our own script averages the atoms' charges, and gives any maximum of the density on a bond between two like atoms of a non-metal or metalloid to those atoms.", "Electrons between the atoms, as in an electride, count as an atom's unless the density has a maximum there.", "The values leave out spin–orbit coupling.", "The remaining notes are on the crystal's structure and ground state.", "r²SCAN puts the magnetic metals Cr, Fe and Co too low in energy beside many of their compounds, so one that has been made can seem unstable, most of all where that element is among its competing phases.", "r²SCAN can give a metal moments that are too large, or that the real one lacks, and can choose the wrong order."], "structure": {"cell": {"a": 3.21, "c": 6.379}, "sites": [["Sc", "1a", 0, 0, 0], ["Hf", "1a", 0, 0, 0.4999], ["Fe", "1b", 0.5, 0.5, 0.2575], ["Ru", "1b", 0.5, 0.5, 0.7436]], "relaxed_in": "r²SCAN", "starting_structure": "a calculated one from the Alexandria database"}, "values": {"mean_charges_e": {"Sc": 1.45, "Hf": 1.35, "Fe": -1.16, "Ru": -1.64}, "mean_basin_volumes_Å3": {"Sc": 10.6, "Hf": 13.8, "Fe": 19.1, "Ru": 22.3}}, "ground_state": {"method": "r²SCAN", "program": "our DFT code", "energy_above_hull_meV_per_atom": 132, "magnetic_order": "antiferromagnetic"}, "run_times": {"this_property": ["Our DFT code, r²SCAN single point with Bader charges (16 atoms, 324 k-points, spin-polarised): 74 s on 16 vCPUs (AMD EPYC)."]}}